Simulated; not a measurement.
{"formula": "MnZn2Al", "space_group": "P4/mmm", "property": "plasma frequency and Fermi velocity", "method": {"name": "r²SCAN", "program": "The DFT code and BoltzTraP2 26.3.1", "known_error": "In our tests on 28 metals, its plasma frequencies missed the measured ones by 13% in the median and were mostly too high, most of all in the magnets Fe and FeSn, at 1.7 and 2.6 times the measured."}, "notes": ["BoltzTraP2 interpolated the bands from 322 irreducible k-points. The sums over the Fermi surface are at 300 K, without spin–orbit coupling. The plasma frequency is Drude's, unscreened. All electrons are taken to have one mean free path λ, which isn't calculated. Correlations that make electrons heavier are left out.", "These are the figures of the magnetic order that is given, and can change much with that order.", "The remaining notes are on the crystal's structure and ground state.", "r²SCAN can give a metal moments that are too large, or that the real one lacks, and can choose the wrong order."], "structure": {"cell": {"a": 3.775, "c": 3.885}, "sites": [["Mn", "1a", 0, 0, 0], ["Zn", "2e", 0, 0.5, 0.5], ["Al", "1c", 0.5, 0.5, 0]], "relaxed_in": "r²SCAN", "starting_structure": "a calculated one from the Alexandria database"}, "values": {"plasma_frequency_eV": 6.64, "rms_fermi_velocity_1e5_m_per_s": 8.9, "resistivity_times_mean_free_path_1e-16_ohm_m2": 11.0, "lowest_plasma_frequency_eV": 6.31, "highest_plasma_frequency_eV": 6.8, "resistivity_times_mean_free_path_along_best_axis_1e-16_ohm_m2": 10.4, "resistivity_times_mean_free_path_along_worst_axis_1e-16_ohm_m2": 12.2, "spin_polarisation_of_current_percent": 43}, "ground_state": {"method": "r²SCAN", "program": "dft", "energy_above_hull_meV_per_atom": 0, "magnetic_order": "ferromagnetic"}, "notes_on_the_results": {"notes": ["The plasma frequency is 6.80 eV in the ab plane and 6.31 along c, with a root mean square of 6.64.", "The resistivity times λ is 10.4 × 10⁻¹⁶ Ω m² in the ab plane and 12.2 along c, with a harmonic mean of 11.0.", "The mean plasma frequency is 5.62 eV for the majority spin and 3.53 eV for the minority spin, which add in squares. In these sums the two spins have 0.11 and 0.18 states per eV and atom, with root-mean-square velocities of 12.1 and 6.05 × 10⁵ m/s. With one relaxation time, the current's spin polarisation is 43%, in favour of the majority spin."]}, "run_times": {"this_property": ["r²SCAN single point with band energies, 3 runs (4 atoms, 3,888 k-points, spin-polarised): from 9 s (bands at 135 k-points) to 14 s (bands at 320 k-points) on 16 vCPUs (AMD EPYC), summing to 35 s.", "BoltzTraP2, band interpolation and Boltzmann transport, 2 runs (4 atoms): 12 s (6 bands, 135 irreducible k-points) and 14 s (7 bands, 322 irreducible k-points) on 4 vCPUs (AMD EPYC).", "Together these used 11 vCPU-minutes."]}}